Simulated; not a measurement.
{"formula": "Rh4PtGa", "space_group": "Cmmm", "property": "electric field gradients and quadrupole couplings", "method": {"name": "r²SCAN", "program": "dft", "known_error": "These runs use's own PAW data, which differ from the ground state's."}, "notes": ["The gradients are for atoms at rest. Vzz is the tensor's principal value of largest size. A coupling is the size of eQVzz/h, for the isotope's tabulated quadrupole moment Q (Stone, IAEA, INDC(NDS)-0833, 2021). A site's number counts its element's sites in the structure's order.", "Spin–orbit coupling is left out, which can move the gradients at and beside Pt. In our tests it moved some heavy elements' by next to nothing, and Bi's in Bi₂Se₃ by over half.", "We haven't compared a gradient at Pt with measurement, so the known error doesn't cover it."], "caution": "Some of these results are doubtful; see the notes after them.", "values": {"sites": {"Rh1": {"Vzz_1e21_V_per_m2": 2.12, "asymmetry": 0.08}, "Rh2": {"Vzz_1e21_V_per_m2": -1.97, "asymmetry": 0.57}, "Pt": {"Vzz_1e21_V_per_m2": -9.01, "asymmetry": 0.49, "Vzz_axis": "along b"}, "Ga": {"Vzz_1e21_V_per_m2": 1.78, "asymmetry": 1.0, "isotope": "69Ga", "quadrupole_coupling_size_MHz": 7.36, "highest_NQR_line_MHz": 4.25}}}, "structure": {"cell": {"a": 3.822, "b": 11.427, "c": 3.854}, "sites": [["Rh", "4i", 0, 0.3294, 0], ["Rh", "4j", 0, 0.1666, 0.5], ["Pt", "2a", 0, 0, 0], ["Ga", "2c", 0.5, 0, 0.5]], "relaxed_in": "r²SCAN", "starting_structure": "a calculated one from the Alexandria database"}, "ground_state": {"method": "r²SCAN", "program": "dft", "energy_above_hull_meV_per_atom": 41, "magnetic_order": "none"}, "notes_on_the_results": {"notes": ["By Löwdin's projections in the DFT code, Pt's d orbitals hold 8.88 electrons, and dxy + dx²−y² − (dxz + dyz)/2 − dz² is +0.06, with z along the axis of Vzz. These counts move charge from anions to cations, so they compare only between sites with like neighbours, and to about 0.03 electron. A positive imbalance makes Vzz more positive, but uneven p orbitals, which aren't counted, often outweigh it.", "The gradient at Pt is what is left of large parts that cancel.", "At Rh1, Rh2 and Ga, a coarser mesh of k-points may change the gradient by up to a quarter, or by 0.04 × 10²¹ V/m² where it is small.", "Where the asymmetry is near 1, Vzz's sign and axis say little."]}, "run_times": {"this_property": ["r²SCAN single point with electric field gradients (6 atoms, 4,500 k-points): 2.3 min on 4 vCPUs (Intel Xeon).", "r²SCAN single point with electric field gradients on a coarser k-mesh as a check (6 atoms, 2,112 k-points): 26 s on 4 vCPUs (Intel Xeon).", "r²SCAN single point (6 atoms, 972 k-points): 28 s on 4 vCPUs (AMD EPYC).", "Together these used 13 vCPU-minutes."]}}